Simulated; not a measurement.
{"subject": "Segregation of Cl to the coincidence interface of Mo(110) with N-terminated WC-type TaN(0001)", "series": ["Guests at the coincidence interface of Mo(110) with N-terminated WC-type TaN(0001), in which the guest changes", "Cl at the interfaces of Mo (bcc), in which the other material or the faces that meet changes"], "method": "Plane-wave PAW r²SCAN, at a cutoff of 510 eV, with no spin–orbit coupling, zero-point energy or entropy. The periodic cell has 187 sites and one guest for every 1.05 nm² of the interface, 7.7 Å from its images. Its size is fixed, and its second interface, whose atoms are held, is 12.6 Å away across the Mo. The learned potential PET-MAD proposed forms at the interface from 106 starts. r²SCAN relaxed 9 of those forms, mostly the likeliest to be lowest. The perfect crystal, in a cell of 128 sites, was searched likewise. The starts had the guest both on sites and in holes, and an atom that it replaces goes to the perfect crystal. A guest beside a vacancy wasn't tried, and a large one may lie lower there. Nor was it tried on the sites of the TaN or inside that, where it may lie lower. Relaxations ran to 0.015 eV/Å, looser than the program's default, on 3 k-points with a Gaussian smearing of 0.25 eV. Each energy is a single point on 24 k-points, at a smearing of 0.15 eV, with a search for lower electronic states, extrapolated to no smearing. In those the program solves a few k-points and interpolates to the rest, which isn't its default, and the search's trials take a coarser mesh. The other cells' meshes are about as dense. The other methods are such single points on r²SCAN's lowest structures, scaled to their own volume of Mo: PBEsol (480 eV, lengths × 0.9932) and RPBE (480 eV, lengths × 1.008). Neighbours are an element's atoms up to 1.25 times as far as its nearest. A segregation energy is a form's energy less that of the guest's lowest form in the perfect crystal, so a negative one means that the interface binds it. Whether the guest would dissolve or precipitate isn't tested.", "known_errors": "In our tests on 6 cases at interfaces, twice the area moved the lowest segregation energy by 0.04 eV on average (8% of the mean size, and at most 0.11 eV), and the change in the work of separation by 0.07 eV on average (8% of the mean size, and at most 0.18 eV). Harder searches on other potentials found a form over 0.05 eV lower, in the bulk or at the interface, in none of 20 random cases, and on the faces in 4 of 20. None of those tests had a compound wire or SiO2. ", "lab_check": "Too few measurements could be compared to pass or fail our segregation energies at interfaces. Against the only one, a loosely measured enthalpy at Al's interface with Al₂O₃, r²SCAN bound the guest too weakly, by 57% of the measured size.", "clean_interface": {"method": "r²SCAN", "surface_cells_of_wire_and_partner": [15, 14], "angle_between_their_shortest_lattice_vectors_deg": 0.4, "wire_strain_percent": 0, "partner_principal_strains_percent": [1.4, -0.7], "wire_thickness_A": 12.6, "partner_thickness_A": 10.1, "wire_atoms_in_a_full_layer": 15, "wire_atoms_added_at_the_interface": -1, "wires_outer_layers": [{"atoms": 14, "spacing_from_the_partners_first_layer_A": 1.42}], "pairs_across_the_interface": {"Mo-N": {"shortest_A": 2.14, "within_2.7_A": {"pairs_per_nm2": 39.9, "mean_A": 2.22}}, "Mo-Ta": {"shortest_A": 2.81, "within_3.89_A": {"pairs_per_nm2": 13.3, "mean_A": 2.83}}}, "work_of_separation_J_m2": 5.68, "parted_face": "The faces keep the interface's own arrangement or number of atoms, so they aren't both perfect.", "work_of_adhesion_against_a_perfect_face_J_m2": 5.22, "work_of_parting_one_layer_within_the_wire_J_m2": 5.94, "found_by": "learned potentials' searches over translations and the number of the wire's atoms, with the lowest forms relaxed in r²SCAN. The orientation and termination were chosen, and the interface was kept sharp."}, "in_the_perfect_crystal": [{"form": "in place of Mo", "r²SCAN": {"site_without_the_guest": {"neighbours": "14 Mo at a mean 2.91 Å", "Voronoi_volume_A3": 15.6}, "guest_off_that_site_A": 0.47, "guest_to_neighbours_A": {"Mo": [2.49, 2.49, 2.49, 2.49, 2.77, 3.04, 3.05, 3.05, 3.05]}, "guest_Voronoi_volume_A3": 15.7, "largest_move_of_the_host_A": 0.09, "guest_Bader_charge_e": -0.8}}], "at_the_interface": [{"form": "in place of Mo, 1.3 Å from the plane", "such_places_per_nm2": 0.95, "r²SCAN": {"site_without_the_guest": {"neighbours": "3 N at a mean 2.22 Å, 8 Mo at a mean 2.90 Å and 1 Ta at a mean 2.82 Å", "Voronoi_volume_A3": 14.0}, "guest_off_that_site_A": 0.95, "guest_to_neighbours_A": {"Mo": [2.38, 2.42, 2.46, 2.57, 2.57], "N": [2.62, 2.68, 3.21]}, "guest_Voronoi_volume_A3": 15.0, "largest_move_of_the_host_A": 0.15, "guest_Bader_charge_e": -0.72, "segregation_energy_eV": -1.51}}, {"form": "in place of Mo, 1.3 Å from the plane", "such_places_per_nm2": 0.95, "r²SCAN": {"site_without_the_guest": {"neighbours": "3 N at a mean 2.22 Å, 8 Mo at a mean 2.90 Å and 1 Ta at a mean 2.82 Å", "Voronoi_volume_A3": 13.9}, "guest_off_that_site_A": 0.94, "guest_to_neighbours_A": {"Mo": [2.35, 2.41, 2.47, 2.54, 2.72], "N": [2.6, 2.65, 3.15]}, "guest_Voronoi_volume_A3": 15.1, "largest_move_of_the_host_A": 0.19, "guest_Bader_charge_e": -0.71, "segregation_energy_eV": -1.49}}, {"form": "in place of Mo, 1.2 Å from the plane", "such_places_per_nm2": 0.95, "r²SCAN": {"site_without_the_guest": {"neighbours": "3 N at a mean 2.21 Å, 9 Mo at a mean 2.93 Å and 1 Ta at a mean 2.82 Å", "Voronoi_volume_A3": 13.8}, "guest_off_that_site_A": 0.8, "guest_to_neighbours_A": {"Mo": [2.33, 2.37, 2.51, 2.54], "N": [2.57, 2.59, 3.0]}, "guest_Voronoi_volume_A3": 15.1, "largest_move_of_the_host_A": 0.2, "guest_Bader_charge_e": -0.69, "segregation_energy_eV": -1.44}}, {"form": "in place of Mo, 1.3 Å from the plane", "such_places_per_nm2": 0.95, "r²SCAN": {"site_without_the_guest": {"neighbours": "3 N at a mean 2.21 Å, 9 Mo at a mean 2.94 Å and 1 Ta at a mean 2.81 Å", "Voronoi_volume_A3": 13.9}, "guest_off_that_site_A": 0.85, "guest_to_neighbours_A": {"Mo": [2.39, 2.42, 2.46, 2.52, 2.64], "N": [2.65, 2.67, 3.2, 3.32]}, "guest_Voronoi_volume_A3": 15.0, "largest_move_of_the_host_A": 0.21, "guest_Bader_charge_e": -0.72, "segregation_energy_eV": -1.42}}, {"form": "in place of Mo, 1.2 Å from the plane", "such_places_per_nm2": 0.95, "r²SCAN": {"site_without_the_guest": {"neighbours": "3 N at a mean 2.21 Å, 9 Mo at a mean 2.92 Å and 1 Ta at a mean 2.83 Å", "Voronoi_volume_A3": 13.8}, "guest_off_that_site_A": 0.8, "guest_to_neighbours_A": {"Mo": [2.32, 2.35, 2.52, 2.53], "N": [2.57, 2.59, 2.99]}, "guest_Voronoi_volume_A3": 15.1, "largest_move_of_the_host_A": 0.21, "guest_Bader_charge_e": -0.68, "segregation_energy_eV": -1.33}}, {"form": "in place of Mo, 1.4 Å from the plane", "such_places_per_nm2": 0.95, "r²SCAN": {"site_without_the_guest": {"neighbours": "3 N at a mean 2.21 Å, 9 Mo at a mean 2.93 Å and 1 Ta at a mean 2.82 Å", "Voronoi_volume_A3": 13.8}, "guest_off_that_site_A": 0.77, "guest_to_neighbours_A": {"Mo": [2.37, 2.39, 2.48, 2.48], "N": [2.64, 2.76, 3.09]}, "guest_Voronoi_volume_A3": 15.2, "largest_move_of_the_host_A": 0.25, "guest_Bader_charge_e": -0.71, "segregation_energy_eV": -1.23}}, {"form": "in place of Mo, 1.3 Å from the plane (the tightest site)", "such_places_per_nm2": 0.95, "r²SCAN": {"site_without_the_guest": {"neighbours": "3 N at a mean 2.22 Å, 10 Mo at a mean 2.95 Å and 1 Ta at a mean 2.83 Å", "Voronoi_volume_A3": 13.5}, "guest_off_that_site_A": 0.97, "guest_to_neighbours_A": {"Mo": [2.36, 2.38, 2.42, 2.47, 2.5], "N": [2.6, 2.65, 3.23]}, "guest_Voronoi_volume_A3": 14.4, "largest_move_of_the_host_A": 0.17, "guest_Bader_charge_e": -0.73, "segregation_energy_eV": -0.71}}, {"form": "in place of Mo, 3.0 Å from the plane (the roomiest site)", "such_places_per_nm2": 0.95, "r²SCAN": {"site_without_the_guest": {"neighbours": "13 Mo at a mean 2.92 Å", "Voronoi_volume_A3": 16.3}, "guest_off_that_site_A": 0.42, "guest_to_neighbours_A": {"Mo": [2.41, 2.42, 2.49, 2.68, 2.87, 2.95, 3.01]}, "guest_Voronoi_volume_A3": 16.2, "largest_move_of_the_host_A": 0.17, "guest_Bader_charge_e": -0.8, "segregation_energy_eV": -0.59}}], "lowest_form": {"segregation_energy_eV": {"r²SCAN": -1.51, "PBEsol": -0.99, "RPBE": -1.33}, "agreement": "The methods agree on the sign. In r²SCAN, PBEsol and RPBE the interface binds the guest. They span 0.52 eV, or 34% of the largest."}, "cohesion": {"method": "The cell is parted between its two materials by 13 Å of vacuum, with a dipole correction, and relaxed. The change in the work of separation is the guest's energy on the faces less that in its lowest form at the interface (Rice and Wang's measure), so a positive one strengthens it and a negative one embrittles it. This is ideal brittle parting, with no plasticity, and it matters only as far as the guest gathers there. r²SCAN relaxed 6 forms on the faces, all but one from the potential. Some places that would also draw an added Mo atom out of the perfect crystal aren't counted for an added guest. The two materials stay joined at the cell's second interface.", "lab_check": "This sort missed its lab check, of the sign of a guest's effect on adhesion. With the guest in the lowest form that counted on either face, r²SCAN (in some cases r²SCAN+rVV10) had the right sign in 12 of 13 cases where it lowers a measured adhesion, and in 6 of 11 where it raises one (3 of 11 before we found values on oxides' faces unsound, and stopped counting them). With the guest kept on the wire's face those were 9 of 13 and 9 of 11. Most of the measurements are loose, and a bare face can be far more reactive than a real one.", "doubts": ["Some of these results are doubtful; see the notes after them."], "with_the_guest_on_the_face_of_the_wire": {"form": "1.7 Å beyond the outermost plane of the face of Mo, with one Mo site left empty 2.8 Å away", "r²SCAN": {"site_without_the_guest": {"neighbours": "5 Mo at a mean 2.64 Å"}, "guest_off_that_site_A": 2.75, "guest_to_neighbours_A": {"Mo": [2.54, 2.55, 2.61]}, "largest_move_of_the_host_A": 1.21, "guest_Bader_charge_e": -0.67, "change_in_work_function_eV": -0.07, "segregation_energy_eV": -6.71}, "change_in_work_of_separation_eV_per_guest": {"r²SCAN": -5.2, "PBEsol": -4.93, "RPBE": -4.93}}, "with_the_guest_on_the_face_of_the_other_material": {"form": "added, on an atom of Ta that has come out through the N layer of the face of TaN", "r²SCAN": {"guest_to_neighbours_A": {"Ta": [2.28]}, "largest_move_of_the_host_A": 0.13, "guest_Bader_charge_e": -0.56, "change_in_work_function_eV": 1.14}}, "notes_on_the_results": {"doubts": ["Relaxed again without the guest, the host of the form on the TaN ends in another form, 0.91 eV below the clean parted cell in r²SCAN. The guest's energies there count from that host. If it takes that form only once the guest has gone, they're too high by as much.", "In r²SCAN, on the faces, the cell without the guest is magnetic, which may be an artefact.", "So its faces are metastable, and the value of a guest that disturbs them is unsure by up to about 1.5 eV."]}}, "structure": {"about": "The lowest form at the interface, relaxed in r²SCAN, in Å, from the guest outwards. The interface is normal to z.", "cell": [[0.0, 7.718, 0.0], [-13.643, 0.0, 0.0], [0.611, 1.803, 22.695]], "atoms": "Cl 0.00 0.00 0.00; Mo -1.44 0.84 -1.69; Mo 1.41 0.95 -1.73; Mo -1.95 -1.35 0.64; Mo 1.27 -2.15 0.61; Mo -0.47 -1.85 -1.73; N 1.56 -0.49 2.05; N -1.65 0.23 2.10; N 0.44 2.47 2.00; Mo 3.22 -0.02 0.58; N -0.55 -2.53 2.02; Mo 2.33 -1.60 -1.72; Mo -2.91 1.48 0.61; Ta 0.13 0.74 3.29; Mo 2.16 2.76 0.56; Mo -0.77 3.61 0.60; Mo 0.47 3.45 -1.76; Mo 0.45 -0.40 -3.95; Mo -3.21 -1.82 -1.70; Ta 1.13 -2.03 3.40; Ta -1.83 -1.43 3.44; N 3.43 1.74 1.98; Mo -2.28 3.32 -1.70; N -2.50 3.03 2.02; N -3.47 -1.94 2.04; N 2.45 -3.21 1.97; Mo -4.10 0.76 -1.69; Mo 4.10 0.98 -1.65; Mo -0.46 2.14 -3.96; Mo -2.27 -0.44 -3.91; Ta 3.08 0.13 3.40; Ta -2.81 1.32 3.44; Mo -4.74 -0.80 0.62; Ta 2.08 2.90 3.39; N -4.44 0.80 2.05; Ta -0.84 3.51 3.41; N 4.42 -1.00 2.03; Mo 4.09 -2.77 0.59; Mo 2.27 2.19 -3.94; N 1.44 -0.38 4.83; Mo 3.19 3.56 -1.67; Mo 3.17 -0.38 -3.94; N -1.49 0.20 4.86; Mo 1.36 -2.96 -3.96; Mo -1.37 -3.00 -3.94; Mo -3.77 -3.53 0.62; N 0.46 2.37 4.82; Mo -3.19 2.14 -3.92; N -0.51 -2.57 4.86; Mo 5.02 -1.63 -1.64; Mo 5.07 2.28 0.59; Ta 4.06 -2.62 3.42; Ta -4.75 -0.89 3.46; Mo -5.70 1.90 0.61; Mo 6.01 -0.41 0.60; N 3.39 1.82 4.85; Mo -4.98 3.35 -1.65; N -2.47 2.96 4.89; N 2.42 -3.15 4.84; Ta 0.14 0.72 6.26; N -3.45 -2.00 4.90; Mo -5.01 -0.44 -3.89; Mo -5.89 -1.76 -1.64; Mo 4.08 -2.96 -3.91; Mo -1.37 0.91 -6.16; Mo 1.35 0.91 -6.18; Mo -0.46 -1.65 -6.17; Mo -4.10 -3.01 -3.90; Ta 5.02 2.36 3.43; Ta -3.77 4.08 3.45; N 4.37 -0.94 4.86; N -4.42 0.76 4.91; Mo 4.98 2.19 -3.89; Ta 1.12 -2.04 6.27; Ta -1.81 -1.47 6.31; N -5.38 3.54 2.04; N 6.34 1.27 2.03; Mo 2.26 -1.67 -6.17; N -6.34 -1.45 2.03; Ta 6.00 -0.38 3.44; Ta -5.72 1.86 3.46; Ta 3.06 0.17 6.28; N 5.37 4.00 2.02; Ta -2.79 1.29 6.33; Mo -6.80 0.86 -1.63; Mo 5.93 3.48 -1.62; Mo 5.89 -0.40 -3.88; Mo -3.18 -1.70 -6.12; Ta 2.09 2.92 6.27; Ta -0.83 3.48 6.29; Mo -6.65 -3.10 0.60; Mo -4.09 0.85 -6.11; Mo -5.93 2.15 -3.88; Mo 4.07 0.89 -6.13; Mo 0.45 -4.23 -6.18; Mo -2.28 -4.26 -6.15; N 1.45 -0.39 7.70; N -1.47 0.18 7.72; Ta 4.04 -2.58 6.30; Ta -4.74 -0.91 6.35; Mo 4.98 -1.70 -6.11; N 0.48 2.36 7.71; N -5.39 3.51 4.90; N 6.32 1.29 4.89; Mo 3.16 -4.25 -6.16; Ta -6.68 -3.12 3.45; N -0.49 -2.59 7.72; N -6.36 -1.46 4.90; N 5.35 4.03 4.87; Ta 5.01 2.39 6.31; Mo -6.84 -2.99 -3.88; Ta -3.76 4.05 6.34; Mo 0.46 -0.35 -8.43; N 3.38 1.83 7.72; N -2.45 2.94 7.75; Mo -5.93 -1.72 -6.08; N 2.42 -3.15 7.71; Ta 5.99 -0.36 6.32; N -3.43 -2.02 7.77; Mo -2.30 -0.35 -8.42; Mo -0.45 2.22 -8.44; Ta -5.71 1.85 6.36; N 4.36 -0.92 7.73; Mo -5.01 -4.29 -6.10; N -4.41 0.74 7.79; Mo 2.28 2.17 -8.43; Mo 3.18 -0.43 -8.41; Mo -1.36 -2.92 -8.42; Mo 1.37 -2.94 -8.44; Ta 0.17 0.69 9.16; Mo -6.85 0.86 -6.08; Mo -3.23 2.19 -8.38; Ta 1.13 -2.06 9.15; Ta -1.76 -1.49 9.18; Mo 5.89 -4.28 -6.10; Ta 3.05 0.17 9.16; Ta -2.74 1.28 9.22; Mo -5.03 -0.44 -8.28; Mo -4.12 -2.98 -8.31; Mo 4.10 -3.05 -8.40; Ta 2.08 2.91 9.16; Ta -0.79 3.46 9.18; Ta 6.96 -3.12 6.34; Mo 5.00 2.07 -8.36; N 6.31 1.31 7.77; N -5.39 3.50 7.80; N -6.36 -1.45 7.78; Mo 5.88 -0.52 -8.29; N 5.33 4.06 7.75; Ta 4.01 -2.57 9.17; Mo -5.94 2.09 -8.30; Ta -4.72 -0.91 9.26; N -1.40 0.16 10.46; N 1.46 -0.45 10.55; Mo -1.41 1.04 -10.56; Ta 4.97 2.42 9.18; Ta -3.74 4.04 9.24; Mo -0.46 -1.45 -10.67; N 0.51 2.30 10.54; N -0.44 -2.61 10.47; Mo 1.44 1.00 -10.68; Ta 5.95 -0.32 9.20; Ta -5.72 1.87 9.27; Mo 2.39 -1.70 -10.68; Mo -3.19 -1.61 -10.52; N -2.36 2.94 10.48; N -3.32 -2.04 10.47; Mo -6.86 -3.08 -8.31; N 3.34 1.81 10.57; Mo -4.18 0.90 -10.58; N -4.32 0.73 10.54; Mo 0.50 -4.06 -10.69; N 4.30 -0.90 10.58; Mo 4.20 0.69 -10.66; Mo -2.26 -4.12 -10.53; N 2.40 4.54 10.56; Ta 6.93 -3.07 9.23; Mo 5.15 -1.98 -10.64; Mo 3.33 -4.37 -10.68; Mo -5.86 -1.84 -10.50; N 6.19 1.39 10.59; Mo -4.92 -4.23 -10.51; N -5.44 3.57 10.65; N -6.48 -1.35 10.60; N 5.25 4.11 10.58; Mo -6.84 0.54 -10.45; Mo 6.08 -4.63 -10.59"}, "run_times": ["relaxations with the learned potential PET-MAD, which propose the guest's sites, 3 runs (128 to 187 atoms): 167 to 998 s each on 16 vCPUs (AMD EPYC).", "r²SCAN relaxation, 16 runs (128 to 188 atoms): 151 to 1,578 s each on 8 vCPUs (AMD EPYC, Intel Xeon).", "r²SCAN single point, with a search for lower electronic states, in the DFT code, 4 runs (128 to 187 atoms): 35 to 198 s each on one H200.", "PBEsol stresses of the perfect crystal, for its lattice, in the DFT code (1 atoms): 5 s on 16 vCPUs (AMD EPYC).", "PBEsol single point, with a search for lower electronic states, in the DFT code, 6 runs (128 to 188 atoms): 30 to 76 s each on one H100.", "PBEsol single point, with a search for lower electronic states, in the DFT code, 2 runs (128 to 187 atoms): 269 to 1,088 s each on 16 vCPUs (AMD EPYC, Intel Xeon).", "RPBE stresses of the perfect crystal, for its lattice, in the DFT code (1 atoms): 4 s on 16 vCPUs (AMD EPYC).", "RPBE single point, with a search for lower electronic states, in the DFT code, 6 runs (128 to 188 atoms): 21 to 75 s each on one H100.", "RPBE single point, with a search for lower electronic states, in the DFT code, 2 runs (128 to 187 atoms): 164 to 792 s each on 16 vCPUs (AMD EPYC, Intel Xeon).", "r²SCAN single point, with a search for lower electronic states, in the DFT code, 8 runs (187 atoms): 1,830 to 4,145 s each on 16 vCPUs (AMD EPYC 9755, Intel Xeon, Intel Xeon 6975P-C).", "PBEsol single point, with a search for lower electronic states, in the DFT code, 2 runs (187 atoms): 28 to 43 s each on one H200.", "RPBE single point, with a search for lower electronic states, in the DFT code, 2 runs (187 atoms): 34 to 50 s each on one H200.", "r²SCAN relaxation (187 atoms): 22 s on one H200.", "r²SCAN relaxation, 10 runs (187 to 188 atoms): 589 to 1,706 s each on 16 vCPUs (AMD EPYC, Intel Xeon).", "r²SCAN relaxation, 2 runs (187 to 188 atoms): 30 to 39 s each on one H100.", "r²SCAN single point, with a search for lower electronic states, in the DFT code, 4 runs (187 to 188 atoms): 223 to 289 s each on one H100.", "r²SCAN single point, with a search for lower electronic states, in the DFT code (187 atoms): 5,317 s on 32 vCPUs (Intel Xeon)."]}